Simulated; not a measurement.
{"formula": "Y6Bi5Se", "space_group": "C2/m", "property": "surface energy and work function", "of": {"face": "(0 1 0)", "termination": "Y2Bi2, with Y2BiSe at 2.18 Å beneath it as cut"}, "method": {"name": "r²SCAN+rVV10 on a slab", "program": "dft", "known_error": "In our r²SCAN tests, work functions were 0.2 eV too low on average and up to 0.7 (37 faces of 16 crystals), and five elements' mean surface energies within 21% of measurement; compounds' are untested."}, "notes": ["The surface stress is rough: in our test on one face of a metal, it went from 0.8 to 1.9 N/m with the mesh and the thickness.", "The cut breaks 14.7 Y–Bi (3.11 to 3.15 Å) bonds per nm², for the two new faces together.", "The slab is bare and stoichiometric. A learned potential (PET-OMat) chose its cut and starting positions, from which r²SCAN+rVV10 relaxed it. A reconstruction may have been missed, and no other thickness was tried.", "The values leave out spin–orbit coupling."], "structure": {"cell": {"a": 7.605, "b": 13.168, "c": 7.603, "beta": 109.45}, "sites": [["Y", "4i", 0.2574, 0, 0.7498], ["Y", "8j", 0.2441, 0.3372, 0.7447], ["Bi", "2a", 0, 0, 0], ["Bi", "4g", 0, 0.3301, 0], ["Bi", "4h", 0, 0.166, 0.5], ["Se", "2d", 0, 0.5, 0.5]], "relaxed_in": "r²SCAN+rVV10", "starting_structure": "a calculated one from the Alexandria database", "slab": {"atoms": 24, "thickness_A": 13.2, "surface_cell": {"a": 7.6, "b": 7.61, "gamma": 70.5}}}, "values": {"surface_energy_J_per_m2": 1.18, "work_function_eV": 3.88, "tensile_surface_stress_averaged_over_directions_N_per_m": 1.4, "outer_atoms_move_out_from_slab_middle_A": {"Y": -0.28, "Bi": 0.23}}, "ground_state": {"method": "r²SCAN+rVV10", "program": "dft", "energy_above_hull_meV_per_atom": 5, "magnetic_order": "none"}, "run_times": {"this_property": ["The learned potential PET-OMat, first guess at the structure, which DFT may not use (12 atoms): 7 s on 4 vCPUs (Intel Xeon).", "The learned potential PET-OMat, screening and relaxations of candidate slabs, 3 runs (at most 112 atoms): from 23 s (1 face) to 2.9 min (17 faces) on 16 vCPUs (Intel Xeon), summing to 3.7 min.", "r²SCAN+rVV10 relaxation in a fixed cell, 3 runs (cell with vacuum, 4 steps): from 55 s (48 atoms, 12 k-points) to 86 s (48 atoms, 15 k-points) on 16 vCPUs, summing to 3.6 min.", "r²SCAN+rVV10 single point, 6 runs: from 38 s (24 atoms, 64 k-points, cell with vacuum) to 3.0 min (48 atoms, 35 k-points, cell with vacuum) on 16 vCPUs, summing to 7.9 min.", "Together these used 4.1 vCPU-hours.", "These runs were for 3 cuts of its faces together."]}}